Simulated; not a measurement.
{"formula": "YNiHf2N4", "space_group": "Cmcm", "property": "magnetic ground state among collinear orders", "method": {"name": "r²SCAN", "program": "dft", "known_error": "On metals of V to Ni other than oxides and halides in our tests, it told rightly whether a magnet has a net moment or is an antiferromagnet in 82 of 96, made strong magnets' net moments 14% too large on average, and gave moments to 13 of 22 that have no magnetic order. Its competing phases and elements may have used any of our builds. Put on one zero, their energies agreed within 0.13 meV per atom in nine of ten, but about one magnetic run in fifty ended in another state."}, "notes": ["The moments are spins alone, and a site's is that within a sphere whose radius is about 0.4 of its atom's shortest bond.", "A label such as N2 counts that element's sites, in the structure's order.", "The values with spin–orbit coupling rest on a further run, with no atom moved and the spins started along c. All the others leave it out.", "Plain r²SCAN's moments in the antiferromagnetic metals that we tested were about right where the measured ones are large, but 1 to 2 μB too high where those are about 2 μB or less. Plain r²SCAN also gives moments, small or large, to many metals that have no magnetic order."], "caution": "Some of these results are doubtful; see the notes after them.", "values": {"magnetic_order": "antiferromagnetic", "kind_of_order_is_decided_in_this_method": false, "net_moment_μB_per_formula_unit": 0.0, "site_moments_μB": {"Ni": [0.67, -0.67], "N2": [0.13, -0.13]}, "with_spin_orbit": {"sizes_of_spin_moments_μB": {"Ni": 0.67}}, "without_it_on_the_same_k_points": {"sizes_of_spin_moments_μB": {"Ni": 0.67}}, "list_of_orders": [{"order": "the ground state's order (spins opposed in none of the Ni–Ni pairs at 5.62 Å and all at 6.09 Å)", "energy_meV_per_magnetic_atom": -3.9}, {"order": "spins opposed in none of the Ni–Ni pairs at 5.62 Å and half at 6.09 Å", "energy_meV_per_magnetic_atom": -2.2}, {"order": "spins opposed in all of the Ni–Ni pairs at 5.62 Å and all at 6.09 Å", "energy_meV_per_magnetic_atom": -1.5}, {"order": "spins opposed in all of the Ni–Ni pairs at 5.62 Å and half at 6.09 Å", "energy_meV_per_magnetic_atom": -1.4}, {"order": "parallel spins", "energy_meV_per_magnetic_atom": 0}]}, "structure": {"cell": {"a": 3.199, "b": 10.774, "c": 10.994}, "sites": [["Y", "4c", 0, 0.1095, 0.25], ["Ni", "4c", 0, 0.8464, 0.25], ["Hf", "8f", 0, 0.3678, 0.0567], ["N", "4a", 0, 0, 0], ["N", "4c", 0, 0.4521, 0.25], ["N", "8f", 0, 0.2685, 0.6125]], "relaxed_in": "r²SCAN", "starting_structure": "a calculated one from the Alexandria database"}, "ground_state": {"method": "r²SCAN", "program": "dft", "energy_above_hull_meV_per_atom": 54}, "notes_on_the_results": {"notes": ["By their coarse meshes of k-points, the list's energies can be several meV off.", "The magnetic order is undecided, since the lowest states are too close to rank with confidence. One of them has a net moment of 1.0 μB per formula unit, and the values are for another. Spins are parallel out to 5.62 Å, and opposed in all of the Ni–Ni pairs at 6.09 Å and in none at 6.40 Å. The spins form alternating (001) layers, 5.5 Å apart.", "This is the lowest state found from 11 collinear starts. The list's distances and energies, per Ni, are from rougher runs with fewer k-points, on the structure relaxed from parallel spins. With the two compared states relaxed and with the full k-points, this state lies 1.7 meV per Ni below parallel spins. The list leaves out further states, from −1.1 up."]}}